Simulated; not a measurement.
{"formula": "MgCu3", "space_group": "P6_3/mmc", "property": "plasma frequency and Fermi velocity", "method": {"name": "r²SCAN", "program": "The DFT code and BoltzTraP2 26.3.1", "known_error": "In our tests on 28 metals, its plasma frequencies missed the measured ones by 13% in the median and were mostly too high, most of all in the magnets Fe and FeSn, at 1.7 and 2.6 times the measured."}, "notes": ["BoltzTraP2 interpolated the bands from 7254 irreducible k-points. The sums over the Fermi surface are at 300 K, without spin–orbit coupling. The plasma frequency is Drude's, unscreened. All electrons are taken to have one mean free path λ, which isn't calculated. Correlations that make electrons heavier are left out."], "structure": {"cell": {"a": 5.291, "c": 4.284}, "sites": [["Mg", "2c", "1/3", "2/3", 0.25], ["Cu", "6h", 0.8402, 0.6804, 0.25]], "relaxed_in": "r²SCAN", "starting_structure": "a calculated one from the Alexandria database"}, "values": {"plasma_frequency_eV": 7.45, "rms_fermi_velocity_1e5_m_per_s": 10.2, "resistivity_times_mean_free_path_1e-16_ohm_m2": 9.45, "lowest_plasma_frequency_eV": 6.92, "highest_plasma_frequency_eV": 8.4, "resistivity_times_mean_free_path_along_best_axis_1e-16_ohm_m2": 7.63, "resistivity_times_mean_free_path_along_worst_axis_1e-16_ohm_m2": 10.7}, "ground_state": {"method": "r²SCAN", "program": "dft", "energy_above_hull_meV_per_atom": 57, "magnetic_order": "none"}, "notes_on_the_results": {"notes": ["The plasma frequency is 6.92 eV in the ab plane and 8.40 along c, with a root mean square of 7.45. On their own k-mesh, these sums have 0.27 states per eV and atom at the Fermi level.", "The resistivity times λ is 10.7 × 10⁻¹⁶ Ω m² in the ab plane and 7.63 along c, with a harmonic mean of 9.45."]}, "run_times": {"this_property": ["r²SCAN single point with band energies, 2 runs (8 atoms, 576 k-points): 8 s (bands at 72 k-points) and 12 s (bands at 160 k-points) on 4 vCPUs (AMD EPYC).", "r²SCAN single point with band energies, 17 runs (8 atoms, 576 k-points): from 9 s (bands at 432 k-points) to 19 s (bands at 1,036 k-points) on 16 vCPUs (AMD EPYC), summing to 3.7 min.", "BoltzTraP2, band interpolation and Boltzmann transport, 5 runs (8 atoms, 6 bands): from 13 s (72 irreducible k-points) to 75 s (2,640 irreducible k-points) on 4 vCPUs, summing to 2.2 min.", "BoltzTraP2, band interpolation and Boltzmann transport (8 atoms, 6 bands, 7,254 irreducible k-points): 5.8 min on 32 vCPUs (Intel Xeon).", "Together these used 4.2 vCPU-hours."]}}